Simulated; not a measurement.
{"formula": "Ru3Al2Si3", "space_group": "P-1", "property": "point defect", "of": {"defect": "Al on Si's site", "site": ["Si", "2i", 0.4589, 0.5848, 0.6484]}, "method": {"name": "r²SCAN supercell at one k-point, searched from several starting structures in PBEsol, corrected for its size, and set against HSE06's band edges", "program": "VASP 6.6.1, with our DFT code for the band edges and the permittivity, and pydefect 0.10.1 for the correction"}, "notes": ["This method can miss carriers that trap themselves on low-spin Co in its oxides, so it may miss one on Ru here, and a shallow level may in truth be deep.", "Only the nearest neighbours are listed, so longer bonds may be left out.", "The remaining notes are on the crystal's structure and ground state.", "In an intermetallic compound, boride, carbide or silicide of a transition metal, the gap in r²SCAN can be too wide as well as too narrow."], "caution": "Some of these results are doubtful; see the notes after them.", "values": {"host_band_gap_eV": 0.6, "stable_charges": [0, -1], "transition_levels": [{"charges": "0/-1", "above_valence_band_eV": 0.0, "below_conduction_band_eV": 0.6, "kind": "shallow acceptor"}], "formation_energy_with_fermi_level_at_valence_band_top_eV": {"0": 0.18, "-1": 0.18}, "formation_energy_with_fermi_level_in_mid_gap_eV": -0.12, "growth_for_these_energies": {"favours_the_defect": "most", "chemical_potentials_from_elements_at_0_K_eV": {"Al": -0.68, "Si": -0.47}, "in_equilibrium_with": ["solid RuAl₂ from the Materials Project", "solid Ru₂AlSi from OQMD"]}, "opposite_growth": {"chemical_potentials_from_elements_at_0_K_eV": {"Al": -0.69, "Si": -0.28}, "in_equilibrium_with": ["solid Ru₂Si₃ from the Materials Project", "solid RuSi₂ from the Materials Project"], "adds_to_formation_energy_eV": 0.21}}, "structure": {"cell": {"a": 4.756, "b": 6.635, "c": 7.817, "alpha": 102.7, "beta": 106.35, "gamma": 100.59}, "sites": [["Ru", "2i", 0.0399, 0.2886, 0.4217], ["Ru", "2i", 0.1372, 0.32, 0.0571], ["Ru", "2i", 0.3683, 0.0269, 0.2343], ["Al", "2i", 0.048, 0.643, 0.2681], ["Al", "2i", 0.4219, 0.6749, 0.0592], ["Si", "2i", 0.1891, 0.9771, 0.8884], ["Si", "2i", 0.2657, 0.0253, 0.5227], ["Si", "2i", 0.4589, 0.5848, 0.6484]], "relaxed_in": "r²SCAN", "starting_structure": "a guess, made by putting other elements into another crystal's structure, and relaxing or resizing it with learned potentials"}, "ground_state": {"method": "r²SCAN", "program": "our DFT code", "energy_above_hull_meV_per_atom": 0, "magnetic_order": "none"}, "notes_on_the_results": {"notes": ["Charges from +1 to −1 were calculated, in a supercell of 80 atoms whose images lie 10.5 Å apart. There, at one mean-value k-point, away from Γ, VASP relaxed ten defect structures with PBEsol, and then, with r²SCAN, the best at each charge that the defect held. A relaxation stops, often at its first step in the second functional, once it is predicted to gain under 4 meV more in the first or 8 meV in the second, and that gain is counted. One that runs out of steps may have up to 50 meV left. The size correction (after Kumagai and Oba) uses a static permittivity of 35 to 43 by axis, from our DFT code's perturbation theory with r²SCAN. That functional gives this crystal a direct gap of only 0.19 eV, so the permittivity is a rough one, from a coarse k-mesh that avoids the points of high symmetry. Of three sites it is on the one that is lowest at a charge of −1, by 0.01 and 0.07 eV in PBEsol. Its other charges were started only there, and on another site its levels may differ.", "Aligned by the mean electrostatic potential, HSE06's valence-band top lies 0.27 eV below r²SCAN's, and its conduction-band bottom 0.13 eV above r²SCAN's, whose gap is 0.21 eV with the supercell's settings. Unless it is said below, a deep level stays put while those edges move, so its depth changes by that edge's shift.", "The level (0/−1) is shallow: no deeper state of its hole was found by a search that began in PBEsol, and a hydrogen-like model with a calculated band mass of 0.22 free-electron masses binds it by under 0.01 eV.", "At a charge of −1, it has 5 Ru at 2.48 to 2.70 Å, 1 Si at 2.54 Å and 2 Al at 2.88 to 2.99 Å, where Si had 5 Ru at 2.41 to 2.63 Å, 1 Si at 2.52 Å and 2 Al at 2.92 to 3.01 Å.", "With the Fermi level less than 0.42 eV below the conduction-band bottom its energy is below zero, so it would form until it had pushed the Fermi level back."], "on_the_method": {"known_error": "This sort of defect wasn't checked systematically, but donors' levels deeper than 0.1 eV were 0.4 eV from measured ones on average, and anion vacancies' 0.6 eV; formation energies were 0.5 eV off for Schottky and Frenkel pairs, nearly all in halides, and a like calculation of neutral oxygen vacancies was 0.8 eV off."}}, "run_times": {"this_property": ["Our DFT code, r²SCAN single point (16 atoms, 45 k-points): 10 s on 4 vCPUs (AMD EPYC).", "Our DFT code, HSE06 single point with band energies, 2 runs (16 atoms, 72 k-points): 4.1 min (bands at 5 k-points) and 4.9 min (bands at 7 k-points) on 16 vCPUs (AMD EPYC).", "Our DFT code, r²SCAN single point with band energies (16 atoms, 96 k-points, bands at 4 k-points): 7 s on 16 vCPUs (AMD EPYC).", "Our DFT code, r²SCAN DFPT permittivity and Born charges with their ground state (16 atoms, 45 k-points): 2.4 min on 16 vCPUs (AMD EPYC).", "Our DFT code, r²SCAN DFPT Γ-point phonons with their ground state (16 atoms, 45 k-points): 44 s on 16 vCPUs (AMD EPYC).", "pydefect, finite-size charge corrections, 9 runs: 3 s each on 4 vCPUs (AMD EPYC), summing to 27 s.", "Its runs, timed or not, include those on the perfect crystal, and any on an element, but not those behind its hull of competing phases."]}}